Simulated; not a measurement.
{"defect": "interstitial O", "place": "5.5 Å into the 4H-SiC from interface 2, 4H-SiC(1-100) under SiO₂", "stack": "SiO₂ on 4H-SiC(1-100)", "series": ["interstitial O in a stack of SiO₂ on 4H-SiC(1-100), by its depth at interface 2, 4H-SiC(1-100) under SiO₂"], "model": "The clean cell has 265 atoms and is 12.3 × 10.1 Å in the plane. It repeats 13 Å of 4H-SiC and 12 Å of amorphous SiO₂, with no vacuum. In the plane the 4H-SiC has r²SCAN's lattice constant (a = 3.078 Å). The film is one small, fully bonded network of about 2.2 g/cm³, which stands in for the glass. Interface 1 has seven Si–O, four C–Si and three C–O bonds to the film. Interface 2 has seven Si–O, five C–Si and two C–O bonds to the film. The cell is one of 48 networks that were annealed by switching bonds under a model of springs, with four H atoms on chosen sorts of site. The learned potential PET-MAD relaxed the lowest, and r²SCAN chose among eight for a low energy, a clean gap, a small field in the channel and a usual density. The cell was aged until 47 anneals and pushes with PET-MAD proposed nothing that r²SCAN put 0.01 eV lower. r²SCAN then relaxed its atoms and its period. A real interface has many local structures, and this is only one.", "method": "Plane-wave PAW DFT in our DFT code, with waves that fade out about a cutoff of 510 eV and end at 561, the one k-point (¼, ¼, ¼) and 0.01 eV of Gaussian smearing. The meta-GGA r²SCAN and the screened hybrid HSE06 each relaxed all the atoms, at a fixed lattice. The learned potential PET-MAD, which knows no charge, relaxed 70 starts near this site and proposed 31 forms. Rough neutral single points, and then the relaxed states' orbitals, suggested which charges could be stable with the Fermi level between about -0.3 and 3.4 eV on HSE06's scale below. No charge past ±4 was tried, nor past ±2 in a cell that differs from the clean one only by an O atom or an added H. r²SCAN relaxed the likeliest forms, and some that were built by rule, with the charge +1, 0, −1 or −2. In each charge that it held, it also relaxed any new form among the lowest two that another learned potential found from those forms and 32 or more distortions. That search had two rounds, whose starts and forms are counted together, repeats included. The second had more and other distortions, and handed up to twice as many forms to r²SCAN. HSE06 relaxed the lowest of them and further starts, with the charge +1, 0, −1 or −2. Each charge's lowest state was then solved again, in every functional, with a free spin and a search for lower electronic states. A charge counts only if it stays at the defect. Its periodic images are removed by this study's own solution of Komsa and Pasquarello's model, with a Gaussian charge and a fitted dipole between layers of calculated permittivity, lined up at the far atoms. As a check, HSE06 relaxed each state again in a cell of twice the area, without that search. A layer's band edges are calculated apart, in the same functional on a k-mesh, and lined up by the potential at its inner atoms. They are the bulk material's, and lack a thin layer's confinement, though a monolayer's are those of the lone sheet. A crystal's have r²SCAN's shift from spin–orbit coupling, which nothing else has, and a glass's lie in the tails of its bands. No energy has vibrations or temperature.", "known_errors": "Against 10 measured levels of dangling bonds at Si and SiC under SiO₂, HSE06 was 0.58 eV off on average (28% of the gap). That failed our check, as it did no better between like cases than predicting no change. On Si its +1/0 levels were on average 0.31 eV too low (28%), and its 0/−1 levels 0.13 eV too high (12%). On SiC those of a C adatom over a second-layer C, which may not be the measured centre, were 2.01 eV too high (62%). On the hollow site, which was tried afterwards, its +1/0 level was 0.43 eV too low (13%), and its 0/−1 level 0.92 eV too high (28%). Against 46 measured levels of main-group defects in bulk crystals, placed in the middle of such stacks' channels, HSE06 gave a value for 43, and was 0.13 eV off on average (7% of the gap). That missed our marks, but beat predicting no change between like cases. Against 24 measured levels of transition metals placed likewise, HSE06 was 0.18 eV off on average (13% of the gap). That passed our check. Against 9 measured levels in insulators, which are less surely assigned, HSE06 gave a value for 7, and was 0.54 eV off on average (8% of the insulator's calculated gap), mostly too low. That missed our marks, but beat predicting no change between like cases. Against 36 measured valence offsets at insulators, HSE06 was 0.73 eV off on average (36% of their size), mostly too low. That missed our marks, but beat predicting no change between like cases. HSE06's isotropic hyperfine couplings were a median of 22% from 9 measured ones. That missed our marks, but beat predicting no change between like cases. A 4×4 k-mesh moved r²SCAN's formation energies of seven defects by up to 0.03 eV (about 1%) in a stack on Si that is 12 Å wide, and a Si vacancy's by 0.18 eV (about 5%) in one of 11 Å. The search for forms had one round unless the method says two, and it can miss a lower one, above all in a glass. After one round, a harder search put some charge over 0.1 eV lower in r²SCAN in 18 of 70 random defects, by 0.55 eV on average (19% of those formation energies) and up to 1.3. After two, a third round did so in 8 of 50 others, by 0.47 eV on average (23% of those formation energies) and up to 1.0. A state with fewer than two unpaired electrons had our DFT code's light search for lower electronic states, and its standard one lowered none of 180 such states. In 139 defects, VASP's r²SCAN levels on the same structures differed by 0.02 eV on average (0.8% of the first layer's HSE06 gap).", "notes": ["In charge −1 the atoms ended in different forms in HSE06 and r²SCAN, so part of their difference is one of structure.", "In charge −2 it lies 5.5 Å into the 4H-SiC from interface 1, 4H-SiC(1-100) under SiO₂.", "At a level outside the gap of 4H-SiC, one of the two charges would in time give its carrier to those bands. It stays at the defect here, since this thin cell's gap is wider or its own atoms hold it."], "conventions": "Edges, levels and orbitals count from each functional's own valence edge of 4H-SiC, where that layer comes nearest to the defect. A formation energy has the Fermi level there, and exchanges atoms with O₂ molecules. Atoms keep their numbers in the clean stack. The near atoms' places count from the defect's centre, with z across the layers. Each is at its periodic image nearest that, so a bond may cross the cell's edge. An IAO charge is an atom's charge in our DFT code's intrinsic atomic orbitals. A distortion includes any shift of whole layers against each other, which so small a cell can exaggerate.", "band_edges_eV": {"HSE06": {"4H-SiC": {"valence": 0.0, "conduction": 3.13}, "amorphous SiO₂": {"valence": -2.49, "conduction": 4.98}}, "HISS": {"4H-SiC": {"valence": 0.0, "conduction": 3.67}, "amorphous SiO₂": {"valence": -2.8, "conduction": 5.74}}, "TASK": {"4H-SiC": {"valence": 0.0, "conduction": 2.96}, "amorphous SiO₂": {"valence": -2.29, "conduction": 6.21}}, "r²SCAN": {"4H-SiC": {"valence": 0.0, "conduction": 2.6}, "amorphous SiO₂": {"valence": -2.07, "conduction": 4.3}}, "G₀W₀ from HSE06, in the bulk crystal, on HSE06's scale, with no like correction to the defect's levels": {"known_error": "G₀W₀'s edges aren't shown to be better than the hybrids'. It has no vertex terms or vibrations, its gap of Si is 1.41 eV, or 26% over the 1.12 measured at room temperature, and a start from r²SCAN made seven crystals' gaps 6 to 15% narrower.", "4H-SiC": {"valence": -0.68, "conduction": 3.01}}}, "lowest held charges as the Fermi level rises through the gap of 4H-SiC": {"HSE06": ["0", "−2"], "HISS": ["0", "−2"], "TASK": ["0", "−2"], "r²SCAN": ["0", "−2"]}, "charge_transition_levels": [{"charges": "0/−1", "eV": {"HSE06": 3.48, "HISS": 3.99, "TASK": 3.27, "r²SCAN": 2.97}, "against 4H-SiC": {"over the conduction edge": ["HSE06", "HISS", "TASK", "r²SCAN"]}, "in_HSE06": {"both_charges_can_be_the_lowest": false, "mass_weighted_distortion_angstrom_root_u": 0.9, "from the edges of 4H-SiC, eV": {"over_valence": 3.48, "under_conduction": -0.34}, "from the edges of amorphous SiO₂, eV": {"over_valence": 5.97, "under_conduction": 1.51}, "at the fixed atoms of charge −1": {"vertical_level_eV": 3.08, "relaxation_energy_eV": 0.4}, "eV in a cell of twice the area": 3.49}}, {"charges": "0/−2", "eV": {"HSE06": 2.54, "HISS": 2.97, "TASK": 2.1, "r²SCAN": 2.07}, "against 4H-SiC": {"in the gap": ["HSE06", "HISS", "TASK", "r²SCAN"]}, "in_HSE06": {"both_charges_can_be_the_lowest": true, "mass_weighted_distortion_angstrom_root_u": 10.2, "note": "The two charges differ in their bonds, so the distortion and any relaxation energy include that rebonding, which may have a barrier.", "from the edges of 4H-SiC, eV": {"over_valence": 2.54, "under_conduction": 0.59}, "from the edges of amorphous SiO₂, eV": {"over_valence": 5.03, "under_conduction": 2.44}, "eV in a cell of twice the area": 2.56}}, {"charges": "−1/−2", "eV": {"HSE06": 1.61, "HISS": 1.95, "TASK": 0.94, "r²SCAN": 1.16}, "against 4H-SiC": {"in the gap": ["HSE06", "HISS", "TASK", "r²SCAN"]}, "in_HSE06": {"both_charges_can_be_the_lowest": false, "mass_weighted_distortion_angstrom_root_u": 10.1, "note": "The two charges differ in their bonds, so the distortion and any relaxation energy include that rebonding, which may have a barrier.", "from the edges of 4H-SiC, eV": {"over_valence": 1.61, "under_conduction": 1.52}, "from the edges of amorphous SiO₂, eV": {"over_valence": 4.1, "under_conduction": 3.37}, "eV in a cell of twice the area": 1.63}}], "U = E(q+1) + E(q−1) − 2E(q), in eV, by q": {"−1": {"HSE06": -1.86, "HISS": -2.04, "TASK": -2.33, "r²SCAN": -1.81}}, "charge_states": [{"charge": "0", "formation_energy_eV": {"HSE06": 1.23, "HISS": 1.05, "r²SCAN": 1.19}, "in_HSE06": {"net_spin_moment_mu_B": 0, "atoms": [{"atom": "O266", "bonds_angstrom": {"C71": 1.394, "Si86": 1.586}, "bond_angles_degrees": [138.4], "iao_charge": -0.67}, {"atom": "C71", "bonds_angstrom": {"O266": 1.394, "Si85": 1.826, "Si50": 1.86, "Si69": 1.866}, "bond_angles_degrees": [80.5, 98.7, 116.1, 117.4, 118.1, 118.1], "iao_charge": -0.65, "iao_charge_in_the_clean_stack": -1.07}, {"atom": "Si86", "bonds_angstrom": {"O266": 1.586, "C104": 1.839, "C88": 1.849, "C72": 1.856}, "bond_angles_degrees": [86.2, 100.7, 114.7, 114.7, 116.6, 118.8], "iao_charge": 1.27, "iao_charge_in_the_clean_stack": 1.07}], "new_bonds_angstrom": {"C71–O266": 1.39, "Si86–O266": 1.59}, "broken_bonds_angstrom": {"C71–Si86": 2.79}, "largest_move_of_a_host_atom_angstrom": {"within 5 Å": 0.47, "beyond": 0.1}, "included_correction_for_periodic_images_eV": 0.0, "near_atoms_angstrom": {"O266": [0.0, 0.0, 0.0], "C71": [-1.32, -0.41, -0.13], "Si86": [0.97, 0.51, 1.14], "Si50": [-1.06, 0.32, -1.82], "C72": [2.34, -0.24, 0.14], "Si69": [-1.06, -2.26, 0.02], "C40": [0.57, -0.3, -2.56], "C88": [0.69, 2.33, 1.05], "Si55": [2.13, 0.34, -1.65], "Si85": [-2.56, 0.37, 0.96], "C104": [0.67, -0.23, 2.8], "C52": [-0.95, 2.21, -1.66], "C84": [0.56, -2.73, 0.94], "Si63": [0.6, 2.85, -0.76], "Si70": [2.14, -2.12, 0.09], "Si38": [0.55, -2.19, -2.6], "C87": [-2.45, 2.25, 0.97]}}, "change of HSE06's formation energy in a cell of twice the area, eV": -0.04, "higher_forms_without_the_electronic_search": {"r²SCAN": [{"eV_higher": 0.04, "net_spin_moment_mu_B": 0, "new_bonds_angstrom": {"Si63–O266": 1.59, "C88–O266": 1.41}, "broken_bonds_angstrom": {"Si63–C88": 2.8}}, {"eV_higher": 0.16, "net_spin_moment_mu_B": 0, "new_bonds_angstrom": {"Si63–O266": 1.99, "Si86–O266": 1.6, "C88–O266": 1.41}, "broken_bonds_angstrom": {"Si86–C88": 2.8}}, {"eV_higher": 3.24, "net_spin_moment_mu_B": 2, "new_bonds_angstrom": {"Si85–O266": 1.8, "Si86–O266": 1.96, "Si92–O266": 1.77, "Si117–O266": 1.97}}]}}, {"charge": "−1", "formation_energy_eV": {"HSE06": 4.71, "HISS": 5.04, "r²SCAN": 4.16}, "in_HSE06": {"net_spin_moment_mu_B": 1, "atoms": [{"atom": "O266", "bonds_angstrom": {"C71": 1.396, "Si86": 1.624}, "bond_angles_degrees": [138.7], "iao_charge": -0.69}, {"atom": "C71", "bonds_angstrom": {"O266": 1.396, "Si85": 1.828, "Si50": 1.856, "Si69": 1.864}, "bond_angles_degrees": [80.3, 100.9, 115.5, 117.4, 117.7, 117.9], "iao_charge": -0.65, "iao_charge_in_the_clean_stack": -1.07}, {"atom": "Si86", "bonds_angstrom": {"O266": 1.624, "C104": 1.857, "C88": 1.864, "C72": 1.881}, "bond_angles_degrees": [83.8, 96.6, 111.0, 116.3, 117.9, 121.5], "iao_charge": 1.11, "iao_charge_in_the_clean_stack": 1.07}], "new_bonds_angstrom": {"C71–O266": 1.4, "Si86–O266": 1.62}, "broken_bonds_angstrom": {"C71–Si86": 2.83}, "largest_move_of_a_host_atom_angstrom": {"within 5 Å": 0.52, "beyond": 0.08}, "hirshfeld_spins": {"Si86": 0.16, "Si118": 0.06, "Si95": 0.06, "Si77": 0.05}, "hyperfine_couplings_MHz": [{"atom": "Si86", "isotope": "Si-29", "isotropic": -85.5, "principal_values": [-123.5, -66.6, -66.4]}, {"atom": "C88", "isotope": "C-13", "isotropic": 43.8, "principal_values": [42.2, 42.5, 46.8]}, {"atom": "C72", "isotope": "C-13", "isotropic": 41.4, "principal_values": [38.9, 39.0, 46.5]}, {"atom": "O266", "isotope": "O-17", "isotropic": -28.8, "principal_values": [-29.8, -28.3, -28.2]}], "localised_orbitals": [{"eV": 3.23, "spin": "up", "filling": 1.0, "share_on_the_near_atoms": 0.38, "largest_shares": {"Si86": 0.16, "Si95": 0.05, "Si118": 0.05, "C72": 0.04}}], "included_correction_for_periodic_images_eV": 0.07, "near_atoms_angstrom": {"O266": [0.04, 0.05, 0.02], "C71": [-1.28, -0.4, -0.1], "Si86": [1.05, 0.55, 1.18], "Si50": [-1.04, 0.32, -1.8], "C72": [2.36, -0.27, 0.1], "Si69": [-1.04, -2.25, 0.03], "C40": [0.58, -0.3, -2.57], "C88": [0.67, 2.36, 1.04], "Si55": [2.14, 0.33, -1.65], "Si85": [-2.55, 0.37, 0.96], "C104": [0.65, -0.25, 2.81], "C52": [-0.95, 2.21, -1.67], "C84": [0.57, -2.74, 0.94], "Si63": [0.59, 2.86, -0.76], "Si70": [2.15, -2.12, 0.09], "Si38": [0.56, -2.19, -2.59], "C87": [-2.46, 2.25, 0.97]}}, "change of HSE06's formation energy in a cell of twice the area, eV": -0.03, "higher_forms_without_the_electronic_search": {"r²SCAN": [{"eV_higher": 0.12, "net_spin_moment_mu_B": 1, "new_bonds_angstrom": {"Si63–O266": 1.63, "C88–O266": 1.41}, "broken_bonds_angstrom": {"Si63–C88": 2.84}}, {"eV_higher": 0.18, "net_spin_moment_mu_B": 1, "new_bonds_angstrom": {"Si50–O266": 2.06, "C71–O266": 1.42, "Si85–O266": 1.64}, "broken_bonds_angstrom": {"C71–Si85": 2.81}}, {"eV_higher": 0.45, "net_spin_moment_mu_B": 1, "new_bonds_angstrom": {"Si85–O266": 1.88, "Si86–O266": 1.78, "Si92–O266": 1.77, "Si117–O266": 1.9}}]}}, {"charge": "−2", "formation_energy_eV": {"HSE06": 6.32, "HISS": 6.99, "r²SCAN": 5.33}, "in_HSE06": {"net_spin_moment_mu_B": 0, "atoms": [{"atom": "O266", "bonds_angstrom": {"Si92": 1.771, "Si86": 1.783, "Si85": 1.786, "Si117": 1.791}, "bond_angles_degrees": [108.2, 108.9, 109.1, 109.9, 110.1, 110.5], "iao_charge": -0.9}], "new_bonds_angstrom": {"Si85–O266": 1.79, "Si86–O266": 1.78, "Si92–O266": 1.77, "Si117–O266": 1.79}, "largest_move_of_a_host_atom_angstrom": {"within 5 Å": 0.15, "beyond": 0.05}, "included_correction_for_periodic_images_eV": 0.34, "near_atoms_angstrom": {"C71": [-0.93, -0.35, -0.04], "Si86": [0.52, 0.4, 1.02], "Si50": [-0.93, 0.33, -1.72], "C72": [2.13, -0.26, 0.1], "O266": [-0.93, 1.01, 1.84], "Si69": [-0.94, -2.19, 0.05], "Si85": [-2.38, 0.4, 1.0], "C88": [0.72, 2.34, 0.93], "C40": [0.62, -0.28, -2.59], "Si55": [2.14, 0.34, -1.66], "C104": [0.7, -0.35, 2.8], "C52": [-0.93, 2.24, -1.67], "Si70": [2.13, -2.14, 0.09], "C84": [0.61, -2.81, 0.96], "Si63": [0.62, 2.89, -0.79], "Si38": [0.58, -2.17, -2.6], "Si92": [-0.93, 2.79, 1.85], "C87": [-2.57, 2.33, 0.9], "Si117": [-0.93, 0.4, 3.53]}}, "change of HSE06's formation energy in a cell of twice the area, eV": -0.01, "higher_forms_without_the_electronic_search": {"HSE06": [{"eV_higher": 0.2, "net_spin_moment_mu_B": 0, "new_bonds_angstrom": {"Si60–O266": 1.72, "Si63–O266": 1.72, "Si92–O266": 1.72}}], "r²SCAN": [{"eV_higher": 0.2, "net_spin_moment_mu_B": 0, "new_bonds_angstrom": {"Si60–O266": 1.72, "Si63–O266": 1.72, "Si92–O266": 1.72}}, {"eV_higher": 2.24, "net_spin_moment_mu_B": 0, "new_bonds_angstrom": {"C71–O266": 1.42, "Si85–O266": 2.04, "Si86–O266": 1.67}, "broken_bonds_angstrom": {"C71–Si86": 2.89}}]}}], "to_add_to_HSE06's_formation_energies_eV": {"with O from amorphous SiO₂ that is in equilibrium with the element Si": 4.29}, "charges_tried_and_not_held": {"HSE06": {"+1": "a hole lay in the stack's own filled states, wholly or in part"}, "r²SCAN": {"+1": "a hole lay in the stack's own filled states, wholly or in part"}}, "agreement_of_the_functionals": {"formation_energies_of_one_sign": "3 of 3"}, "run_times": ["r²SCAN relaxation in our DFT code, 17 runs (265 to 266 atoms): 40 to 700 s each on 16 vCPUs (AMD EPYC, AMD EPYC 9755, Intel Xeon, Intel Xeon 6975P-C).", "search of the defect's forms with the learned potential PET-MAD, 2 runs (266 atoms): 452 to 540 s each on 16 vCPUs (AMD EPYC).", "r²SCAN single point with a search for lower states in our DFT code, 4 runs (265 to 266 atoms): 95 to 199 s each on 16 vCPUs (AMD EPYC, Intel Xeon, Intel Xeon 6975P-C).", "r²SCAN rough single points on the proposed forms in our DFT code, 6 runs (266 atoms): 53 to 92 s each on 16 vCPUs (AMD EPYC, Intel Xeon).", "relaxations with a learned potential, and not DFT, 6 runs (266 atoms): 4 to 13 s each on one shared H100.", "HSE06 relaxation in our DFT code, 8 runs (265 to 266 atoms): 244 to 1,602 s each on 16 vCPUs (AMD EPYC, Intel Xeon).", "HSE06 single point with a search for lower states in our DFT code (265 atoms): 29 s on one H200.", "HSE06 single point with a search for lower states in our DFT code, 4 runs (266 atoms): 414 to 820 s each on 32 vCPUs (AMD EPYC, Intel Xeon).", "HISS single point with a search for lower states in our DFT code, 3 runs (266 atoms): 439 to 513 s each on 32 vCPUs (AMD EPYC).", "HISS single point with a search for lower states in our DFT code (265 atoms): 60 s on one H100.", "TASK single point with a search for lower states in our DFT code, 4 runs (265 to 266 atoms): 78 to 271 s each on 16 vCPUs (AMD EPYC, Intel Xeon).", "HSE06 relaxation in our DFT code, 2 runs (530 to 531 atoms): 26 to 58 s each on one H100.", "HSE06 relaxation in our DFT code, 2 runs (531 atoms): 452 to 1,152 s each on 32 vCPUs (AMD EPYC, Intel Xeon)."]}